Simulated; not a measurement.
{"formula": "Sr3MnSn2O9", "space_group": "P-3m1", "property": "orbital make-up of the electronic states", "method": {"name": "r²SCAN+U (U = 1.7 eV on Mn), with Löwdin's projections of the states", "program": "our DFT code", "known_error": "In our tests on eleven compounds of Cr to Ni, VASP's U, which acts on other orbitals than our DFT code's, gave the d states 1 to 9 points more of the valence edge, in one made the lowest empty state another band's, and moved the d states' centre up by up to 0.4 eV and the anion's p down by up to 0.6 in the five where those were compared, while another choice of orbitals often changes a share by 10 to 60% of itself."}, "notes": ["Our DFT code projects the states on free atoms' orbitals, made orthogonal by Löwdin's method, and our own script averages over energy, so counts and shares are approximate.", "A shell's centre is the mean energy of the middle 80% of its filled states, over all its element's atoms, and its marks are the means around their 10% and 90% points. Its count includes its share of the bonds, so a formally empty shell has one too.", "What a shell has below the lowest energy that is counted, as in the 2s bands of N, O and F, is left out, so its count can be short.", "Energies are from the valence-band top, and states are counted down to −12 eV, or −17 for Sn 5s. A shell may have gaps between its marks, so its centre is a mean and needn't be a level. Weight in a distant band can pull a mark far out, and the centre too.", "The U lowers the filled states of the shell that it acts on and raises the empty ones, so these figures depend on its size.", "The shares of the highest filled and the lowest empty state are means over any states that are degenerate with them. Those within 0.3 eV can differ, since a flatter band nearby can outweigh that state.", "The rest of the states lies in shells that aren't named, such as most elements' outer s, or in no orbital, as between the atoms. Most metals' empty p shells aren't projected on, so their neighbours' counts and shares take in part of that weight.", "The empty d shell of Sr is projected on for the shares, and not for the counts.", "The d shell of Sr is wide enough to take in part of the neighbours' states, so its weight in the filled states can be too high.", "These states are calculated without spin–orbit coupling, which would split Sn 5p.", "The remaining notes are on the crystal's structure and ground state.", "In our tests on oxides, the gap in r²SCAN with a U missed measured ones by 0.5 eV on average, and was about as often too wide as too narrow.", "r²SCAN+U can choose the wrong magnetic order, or give one to a crystal that really has none."], "values": {"filled_shells": {"Mn 3d": {"electrons_per_atom": 4.8, "centre_eV": -3.95, "lower_mark_eV": -5.2, "upper_mark_eV": -1.1}, "Sn 5s": {"electrons_per_atom": 0.5, "centre_eV": -7.06, "lower_mark_eV": -8.4, "upper_mark_eV": -5.1}, "Sn 5p": {"electrons_per_atom": 0.9, "centre_eV": -4.23, "lower_mark_eV": -5.7, "upper_mark_eV": -1.8}, "O 2p": {"electrons_per_atom": 5.2, "centre_eV": -2.12, "lower_mark_eV": -5.1, "upper_mark_eV": -0.6}}, "shares_within_0.3_eV_of_the_valence_band_top_percent": {"O 2p": 97, "Sr 4d": 1, "the rest": 1}, "shares_within_0.3_eV_of_the_conduction_band_bottom_percent": {"Mn 3d": 52, "O 2p": 24, "Sn 5s": 9, "Sn 5p": 3, "the rest": 12}, "shares_of_the_highest_filled_state_percent": {"O 2p": 99, "the rest": 1}, "shares_of_the_lowest_empty_state_percent": {"Mn 3d": 55, "O 2p": 18, "Sn 5s": 11, "Sn 5p": 3, "the rest": 13}}, "structure": {"cell": {"a": 5.617, "c": 6.883}, "sites": [["Sr", "1a", 0, 0, 0], ["Sr", "2d", "1/3", "2/3", 0.3381], ["Mn", "1b", 0, 0, 0.5], ["Sn", "2d", "1/3", "2/3", 0.8263], ["O", "3e", 0.5, 0, 0], ["O", "6i", 0.1606, 0.8394, 0.6588]], "relaxed_in": "r²SCAN+U (U = 1.7 eV on Mn)", "starting_structure": "a calculated one from the Alexandria database"}, "ground_state": {"method": "r²SCAN+U", "program": "our DFT code", "energy_above_hull_meV_per_atom": 42, "magnetic_order": "antiferromagnetic"}, "run_times": {"this_property": ["Our DFT code, r²SCAN+U single point with density of states, 2 runs (30 atoms, 60 k-points, 480-point k-mesh for the density of states, spin-polarised): 2.4 to 2.6 min each on 16 vCPUs (AMD EPYC).", "Of these, the runs added for the analysis of the shells (methods run: r²SCAN+U) used 41 vCPU-minutes.", "Of these, the runs added for the analysis of the band edges (methods run: r²SCAN+U) used 38 vCPU-minutes.", "A calculation may also rest on runs that weren't added for it."]}}